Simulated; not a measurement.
{"material": "amorphous SiO₂/largely crystalline HfO₂ with an oxide layer of 75% Nb and 25% Li", "family": "dipole layers between amorphous silica and largely crystalline hafnia", "design": {"dopant": "Li", "codopant": "Nb", "share": 75}, "added_cations_1e14_per_cm2": {"Li": 1.81, "Nb": 5.44}, "method": "Learned potentials made this structure. NEP89 quenched the two films, and PET-MAD relaxed them, and then, with every mass set to 25 u, melted the middle of the stack at 5000 K, held it at 3200 K for 4.5 ps, cooled it to 1400 K in 9 ps and then to 100 K, and relaxed it. r²SCAN at 500 eV (PAW, Γ point, dipole correction) then relaxed it for up to 12 steps, towards 0.12 eV/Å. Atoms tagged 0 stayed where the potentials put them, and those tagged 2 moved as one body. The undoped stacks' and crystalline oxides' values were calculated beforehand in the DFT code, with the same PAW files. A threshold shift is the vacuum step of a blank, which is the same stack with a layer of HfO₂, less this stack's.", "check_against_measurements": "This method missed its check: for six elements, differences between mean shifts were 0.32 V off, where 0.25 was allowed and predicting no change gives 0.44. That supports a large change's direction, and not its size. The other quantities are unchecked. No measured shift was compared for Li. No measured shift was compared for Nb.", "limits": "There is no silicon channel, gate metal or fixed charge, and the layer was put at the interface by hand. The potentials have no explicit long-range electrostatics. PET-MAD's energies favour large dipoles more than r²SCAN's do, so it probably exaggerates differences between layers. The slab's free faces can set its gap. The melt's height is fixed by an assumed volume for each oxide, which the added thickness mostly repeats.", "note": "This is one small glass. Its step scatters from glass to glass by 0.6 to 1.2 V, depending on the layer, so only the mean of many is a prediction. A state's shares are as the DFT code divides it among the atoms, and another division would give other shares.", "zero_of_the_shifts": "The blank only adds HfO₂ to HfO₂, which should shift nothing, yet its vacuum step lies 0.26 ± 0.05 V from that of the stack with no layer, for an unknown cause. So the zero of these shifts is unsure by about that much, and those from the blank were mostly more negative than the measured ones.", "threshold_shift_of_all_cells_V": {"mean": -0.38, "standard_error": 0.066, "cells": 128, "mean_from_the_stack_with_no_layer": -0.116}, "r2SCAN": {"vacuum_step_hafnia_less_silica_eV": -0.669, "slab_gap_eV": 2.053, "highest_filled_state_shares": {"O": 0.93, "Si": 0.05, "Hf": 0.0, "Nb": 0.0, "Li": 0.02}, "lowest_empty_state_shares": {"O": 0.29, "Si": 0.01, "Hf": 0.02, "Nb": 0.67, "Li": 0.0}, "threshold_shift_V": -1.153, "largest_force_left_eV_per_angstrom": 0.323, "dopants": {"Li": {"effective_coordination_number": 2.4, "oxygen_bond_angstrom": 1.957, "share_of_its_oxygens_on_Si": 1.0, "share_of_its_oxygens_on_Hf": 0.2}, "Nb": {"effective_coordination_number": 5.33, "oxygen_bond_angstrom": 1.957, "share_of_its_oxygens_on_Si": 0.19, "share_of_its_oxygens_on_Hf": 0.73}}, "Si_O_Si_bridges": 41, "oxygens_on_one_Si": 14, "O_O_bonds": 0}, "structure_from_the_learned_potentials": {"cell_angstrom": [10.5, 10.5, 29.0], "elements": "O O Si O O O O O O Si Si Si Si O O Si O Si O O O Si Si O O Si O O Si O O O O Si O Si Si O O Si O O O O O O O O Si O O O Si O O O O Si Si Si Si O Si Si O O O O O Si O O Hf O O Hf O Hf Hf O O O Hf Hf O O Hf O Hf O Hf O O O Hf O Hf O O O O O Hf O O O O O O O O O O O O O O O O Hf O O Hf Hf O O O Hf O O Hf Hf O O O Hf O O Hf Hf O Hf Hf Hf Nb Nb O O Li O O O O O O O O O Nb Li Nb O O O O O Nb Nb", "tags": "110010010100100011101110111010101001111001101001011001010110000100111010212121212121211122222212111112212222111211112111111211222211222212212122111111111111111111111111", "positions_angstrom": [[9.807, 3.898, 15.508], [4.356, 8.592, 9.809], [0.344, 5.976, 6.099], [9.718, 9.804, 5.288], [7.623, 2.94, 12.948], [4.152, 6.838, 7.786], [7.251, 0.693, 5.172], [0.115, 2.649, 12.944], [0.529, 8.757, 7.406], [5.523, 10.232, 13.626], [0.458, 9.596, 8.778], [3.5, 6.407, 6.359], [5.151, 4.178, 16.853], [6.832, 5.11, 6.649], [0.654, 3.058, 7.831], [5.507, 4.121, 6.518], [6.894, 10.403, 9.587], [9.559, 8.044, 10.719], [7.762, 5.663, 8.97], [6.113, 8.684, 7.792], [2.944, 2.135, 8.646], [4.475, 2.518, 8.99], [8.409, 6.059, 10.384], [4.323, 5.068, 5.902], [1.223, 0.351, 12.073], [1.434, 9.326, 11.505], [1.194, 6.847, 14.755], [5.189, 3.599, 8.025], [1.296, 2.019, 8.853], [5.562, 2.706, 5.646], [8.018, 7.547, 11.026], [8.28, 10.356, 7.375], [6.712, 0.601, 12.699], [6.818, 10.139, 8.058], [4.544, 0.043, 5.256], [7.376, 4.514, 12.774], [4.624, 5.763, 12.854], [5.242, 9.317, 12.242], [9.608, 9.155, 9.552], [5.759, 1.071, 5.809], [3.595, 9.379, 7.406], [3.184, 5.134, 13.159], [4.987, 2.174, 10.402], [9.48, 6.137, 7.029], [5.736, 4.59, 12.609], [8.721, 3.647, 7.379], [3.735, 7.748, 5.397], [1.62, 9.33, 9.883], [0.486, 8.895, 5.772], [0.866, 2.307, 10.389], [9.984, 6.516, 10.208], [1.92, 6.02, 6.577], [4.563, 8.34, 8.21], [8.081, 4.859, 11.37], [1.916, 9.595, 5.327], [4.855, 6.579, 14.266], [0.292, 7.362, 5.203], [4.275, 8.334, 11.401], [8.08, 1.412, 12.786], [8.717, 0.44, 5.904], [3.476, 9.358, 5.778], [0.119, 4.393, 5.62], [10.071, 3.192, 6.614], [0.225, 1.615, 11.714], [9.642, 1.796, 5.902], [0.574, 0.648, 8.402], [0.073, 8.518, 11.897], [2.785, 8.638, 12.031], [4.446, 1.072, 13.671], [8.234, 5.179, 7.516], [6.684, 9.673, 14.816], [5.866, 0.78, 7.405], [6.656, 5.842, 22.301], [5.195, 5.382, 18.015], [4.907, 6.956, 22.01], [6.694, 6.866, 18.495], [6.654, 4.47, 23.774], [4.88, 4.283, 19.755], [1.408, 3.179, 23.402], [5.432, 8.402, 17.83], [3.158, 4.47, 23.772], [6.841, 0.317, 20.112], [8.407, 8.429, 23.397], [4.884, 9.325, 19.684], [1.409, 9.684, 21.815], [4.85, 0.483, 18.51], [8.418, 4.048, 19.738], [3.458, 7.314, 16.264], [3.155, 5.842, 22.299], [3.156, 9.72, 23.773], [10.157, 0.596, 22.297], [10.156, 4.472, 23.774], [3.157, 2.029, 23.828], [6.657, 7.279, 23.826], [1.485, 9.286, 19.674], [1.408, 4.434, 21.818], [5.223, 8.005, 15.835], [10.056, 5.571, 20.151], [6.634, 5.568, 20.16], [1.535, 0.288, 18.275], [3.179, 8.326, 19.658], [8.405, 4.434, 21.819], [8.407, 3.178, 23.401], [6.866, 6.848, 16.336], [10.157, 2.031, 23.826], [3.156, 7.278, 23.824], [4.907, 1.707, 22.011], [10.157, 7.282, 23.825], [6.581, 3.044, 19.884], [1.125, 5.554, 18.179], [4.932, 2.918, 17.919], [8.405, 9.684, 21.813], [10.284, 3.08, 19.92], [10.055, 0.287, 20.032], [4.325, 9.454, 14.659], [9.791, 6.623, 16.498], [8.406, 6.958, 22.01], [3.187, 5.423, 20.195], [8.447, 7.836, 18.39], [6.663, 1.55, 18.454], [0.84, 8.246, 17.717], [3.458, 1.018, 16.58], [10.312, 1.615, 18.48], [6.656, 0.593, 22.301], [8.48, 2.522, 18.327], [3.066, 0.34, 20.186], [10.156, 9.722, 23.767], [1.408, 8.429, 23.398], [4.906, 9.68, 21.816], [1.408, 1.71, 22.01], [8.409, 9.351, 19.737], [1.512, 4.27, 19.652], [4.908, 4.432, 21.816], [6.657, 2.029, 23.827], [6.657, 9.72, 23.772], [4.907, 8.426, 23.4], [7.926, 5.418, 13.956], [8.406, 1.71, 22.01], [3.156, 0.593, 22.302], [8.2, 5.358, 15.925], [1.406, 6.959, 22.009], [2.95, 5.864, 15.053], [10.156, 5.844, 22.302], [4.908, 3.178, 23.399], [8.13, 0.096, 15.938], [10.142, 6.706, 18.488], [8.2, 10.397, 17.909], [9.902, 1.208, 16.388], [5.934, 0.317, 10.916], [4.678, 6.783, 11.607], [8.393, 5.327, 18.145], [9.386, 9.057, 15.498], [6.85, 1.32, 16.364], [1.76, 2.027, 14.846], [9.158, 1.123, 11.592], [1.635, 9.691, 15.167], [6.602, 8.255, 20.047], [8.839, 1.074, 14.215], [10.407, 2.34, 14.859], [5.032, 2.539, 12.373], [2.979, 0.511, 14.955], [3.824, 4.329, 15.972], [1.536, 2.736, 18.111], [6.595, 4.117, 16.166], [3.251, 2.929, 19.84], [10.284, 8.17, 19.942], [3.108, 1.473, 18.562], [0.5, 8.196, 15.831]]}, "structure_after_r2SCAN": {"cell_angstrom": [10.5, 10.5, 29.0], "elements": "O O Si O O O O O O Si Si Si Si O O Si O Si O O O Si Si O O Si O O Si O O O O Si O Si Si O O Si O O O O O O O O Si O O O Si O O O O Si Si Si Si O Si Si O O O O O Si O O Hf O O Hf O Hf Hf O O O Hf Hf O O Hf O Hf O Hf O O O Hf O Hf O O O O O Hf O O O O O O O O O O O O O O O O Hf O O Hf Hf O O O Hf O O Hf Hf O O O Hf O O Hf Hf O Hf Hf Hf Nb Nb O O Li O O O O O O O O O Nb Li Nb O O O O O Nb Nb", "tags": "110010010100100011101110111010101001111001101001011001010110000100111010212121212121211122222212111112212222111211112111111211222211222212212122111111111111111111111111", "positions_angstrom": [[10.375, 3.536, 15.541], [4.424, 8.578, 9.793], [0.344, 5.976, 6.099], [9.718, 9.804, 5.288], [8.007, 2.73, 12.809], [4.152, 6.838, 7.786], [7.251, 0.693, 5.172], [0.479, 2.486, 12.915], [0.529, 8.757, 7.406], [5.977, 9.936, 13.548], [0.458, 9.596, 8.778], [3.5, 6.407, 6.359], [5.752, 3.741, 16.699], [6.832, 5.11, 6.649], [0.654, 3.058, 7.831], [5.507, 4.121, 6.518], [6.878, 10.44, 9.579], [9.798, 7.939, 10.695], [7.878, 5.585, 9.03], [6.113, 8.684, 7.792], [3.004, 2.06, 8.457], [4.484, 2.48, 8.946], [8.826, 5.88, 10.305], [4.323, 5.068, 5.902], [1.52, 0.249, 11.978], [1.677, 9.226, 11.414], [1.855, 6.424, 14.617], [5.189, 3.599, 8.025], [1.377, 1.996, 8.774], [5.562, 2.706, 5.646], [8.382, 7.246, 11.16], [8.28, 10.356, 7.375], [7.126, 0.33, 12.645], [6.818, 10.139, 8.058], [4.544, 0.043, 5.256], [8.052, 4.306, 12.55], [5.242, 5.574, 12.581], [5.584, 9.051, 12.191], [9.656, 9.156, 9.632], [5.759, 1.071, 5.809], [3.595, 9.379, 7.406], [4.029, 4.583, 12.953], [4.89, 2.186, 10.406], [9.48, 6.137, 7.029], [6.539, 4.736, 12.143], [8.721, 3.647, 7.379], [3.735, 7.748, 5.397], [1.707, 9.268, 9.784], [0.486, 8.895, 5.772], [1.146, 2.286, 10.345], [10.282, 6.543, 9.91], [1.92, 6.02, 6.577], [4.563, 8.34, 8.21], [8.95, 4.566, 11.22], [1.916, 9.595, 5.327], [5.392, 6.353, 14.016], [0.292, 7.362, 5.203], [4.509, 8.206, 11.354], [8.451, 1.197, 12.711], [8.717, 0.44, 5.904], [3.476, 9.358, 5.778], [0.119, 4.393, 5.62], [10.071, 3.192, 6.614], [0.534, 1.518, 11.634], [9.642, 1.796, 5.902], [0.574, 0.648, 8.402], [0.354, 8.374, 11.853], [3.031, 8.574, 11.975], [4.827, 0.741, 13.556], [8.234, 5.179, 7.516], [7.22, 9.301, 14.649], [5.866, 0.78, 7.405], [7.239, 5.315, 22.161], [5.798, 4.933, 17.869], [5.49, 6.428, 21.87], [7.276, 6.415, 18.363], [7.238, 3.942, 23.633], [5.467, 3.81, 19.603], [1.992, 2.651, 23.261], [6.037, 7.991, 17.696], [3.741, 3.942, 23.632], [7.4, -0.183, 19.965], [8.99, 7.902, 23.257], [5.46, 8.868, 19.538], [1.993, 9.157, 21.674], [5.413, 0.032, 18.351], [8.982, 3.582, 19.592], [4.144, 6.802, 16.151], [3.739, 5.315, 22.159], [3.74, 9.192, 23.633], [10.74, 0.068, 22.157], [10.74, 3.945, 23.634], [3.74, 1.501, 23.688], [7.24, 6.751, 23.686], [2.076, 8.797, 19.524], [1.992, 3.906, 21.677], [5.842, 7.643, 15.711], [10.626, 5.08, 20.007], [7.229, 5.078, 20.014], [2.1, -0.165, 18.156], [3.766, 7.844, 19.492], [8.988, 3.906, 21.678], [8.99, 2.651, 23.261], [7.438, 6.443, 16.186], [10.74, 1.503, 23.685], [3.739, 6.751, 23.684], [5.49, 1.18, 21.871], [10.74, 6.754, 23.685], [7.149, 2.554, 19.757], [1.692, 5.101, 18.033], [5.532, 2.488, 17.767], [8.988, 9.156, 21.673], [10.846, 2.596, 19.798], [10.622, -0.21, 19.893], [4.861, 9.158, 14.666], [10.363, 6.219, 16.337], [8.99, 6.431, 21.87], [3.763, 4.922, 20.044], [9.026, 7.392, 18.246], [7.232, 1.087, 18.316], [1.421, 7.801, 17.559], [3.961, 0.72, 16.461], [10.872, 1.149, 18.361], [7.24, 0.066, 22.161], [9.045, 2.071, 18.194], [3.661, -0.165, 20.05], [10.739, 9.194, 23.627], [1.991, 7.902, 23.257], [5.49, 9.153, 21.676], [1.992, 1.183, 21.87], [8.977, 8.881, 19.596], [2.076, 3.792, 19.504], [5.491, 3.904, 21.675], [7.241, 1.501, 23.687], [7.241, 9.192, 23.632], [5.491, 7.899, 23.26], [8.618, 5.097, 13.811], [8.99, 1.182, 21.87], [3.74, 0.066, 22.161], [8.773, 4.963, 15.773], [1.99, 6.431, 21.869], [3.624, 5.463, 14.862], [10.739, 5.317, 22.161], [5.491, 2.65, 23.259], [8.687, -0.324, 15.792], [10.719, 6.24, 18.357], [8.765, 9.947, 17.761], [10.443, 0.771, 16.253], [6.038, 0.507, 10.952], [4.842, 6.631, 11.438], [8.982, 4.899, 18.004], [9.942, 8.657, 15.319], [7.39, 0.888, 16.231], [2.215, 1.647, 14.684], [9.501, 0.975, 11.483], [2.163, 9.273, 15.084], [7.174, 7.767, 19.918], [9.277, 0.825, 14.104], [10.88, 2.001, 14.79], [4.536, 2.714, 12.361], [3.448, 0.144, 14.86], [4.436, 3.908, 15.796], [2.082, 2.284, 17.99], [7.19, 3.703, 15.994], [3.84, 2.442, 19.701], [10.886, 7.659, 19.803], [3.672, 1.008, 18.431], [1.043, 7.742, 15.69]]}, "run_times": ["melt and quench of 2 cells with the learned potential PET-MAD, 64 runs (168 atoms): 2,368 to 6,025 s each on 4 vCPUs (AMD EPYC, Intel Xeon).", "r²SCAN relaxation, 128 runs (168 atoms): 86 to 1,017 s each on 16 vCPUs (AMD EPYC, Intel Xeon).", "HSE06 single point, 4 runs (168 atoms): 381 to 480 s each on 16 vCPUs (AMD EPYC)."]}